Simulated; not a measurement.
{"formula": "Na5Eu4Si4O16F", "space_group": "I-4", "property": "orbital make-up of the electronic states", "method": {"name": "r²SCAN, with Löwdin's projections of the states", "program": "our DFT code", "known_error": "In our tests on 61 crystals, our DFT code and VASP agreed within 0.05 eV on a centre and 1 point on a share nine times in ten, but another choice of orbitals often changes a share by 10 to 60% of itself, and typically moves a centre by 0.1 eV, or by 0.3 for an early metal's d and 0.7 for a metal's p."}, "notes": ["Our DFT code projects the states on free atoms' orbitals, made orthogonal by Löwdin's method, and our own script averages over energy, so counts and shares are approximate.", "A shell's centre is the mean energy of the middle 80% of its filled states, over all its element's atoms, and its marks are the means around their 10% and 90% points. Its count includes its share of the bonds, so a formally empty shell has one too.", "What a shell has below the lowest energy that is counted, as in the 2s bands of N, O and F, is left out, so its count can be short.", "Energies are from the valence-band top, and states are counted down to −12 eV. A shell may have gaps between its marks, so its centre is a mean and needn't be a level. Weight in a distant band can pull a mark far out, and the centre too.", "The shares of the highest filled and the lowest empty state are means over any states that are degenerate with them. Those within 0.3 eV can differ, since a flatter band nearby can outweigh that state.", "The rest of the states lies in shells that aren't named, such as most elements' outer s, or in no orbital, as between the atoms. Most metals' empty p shells aren't projected on, so their neighbours' counts and shares take in part of that weight.", "The d shell of Eu is wide enough to take in part of the neighbours' states, so its weight in the filled states can be too high.", "These states are calculated without spin–orbit coupling, which would split Eu 4f.", "The remaining notes are on the crystal's structure and ground state.", "r²SCAN puts Eu's filled 4f levels too high, which narrows the gap of a compound of divalent Eu or closes it, and its volume can be 5% too small. It also binds trivalent Eu too weakly, by about 0.6 eV for each Eu atom beyond its usual error, in our test against measurement.", "Beside the open 4f shell of trivalent Ce, Eu or Yb, the gap in r²SCAN usually opens at the 4f levels, and was 4 to 8 times too narrow in our tests on five oxides.", "r²SCAN can choose the wrong magnetic order, or give one to a crystal that really has none."], "caution": "The crystal's structure or ground state is in some doubt; see the notes after the results.", "values": {"filled_shells": {"Eu 5d": {"electrons_per_atom": 1.2, "centre_eV": -3.06, "lower_mark_eV": -5.0, "upper_mark_eV": -1.1}, "Eu 4f": {"electrons_per_atom": 6.2, "centre_eV": -0.79, "lower_mark_eV": -1.7, "upper_mark_eV": -0.2}, "Si 3p": {"electrons_per_atom": 0.9, "centre_eV": -3.87, "lower_mark_eV": -4.5, "upper_mark_eV": -2.6}, "O 2p": {"electrons_per_atom": 5.1, "centre_eV": -2.28, "lower_mark_eV": -4.7, "upper_mark_eV": -0.7}, "F 2p": {"electrons_per_atom": 5.6, "centre_eV": -3.42, "lower_mark_eV": -4.4, "upper_mark_eV": -1.9}}, "shares_within_0.3_eV_of_the_valence_band_top_percent": {"Eu 4f": 72, "O 2p": 26, "Eu 5d": 1, "the rest": 2}, "shares_within_0.3_eV_of_the_conduction_band_bottom_percent": {"Eu 4f": 86, "O 2p": 12, "Eu 5d": 1, "the rest": 1}, "shares_of_the_highest_filled_state_percent": {"Eu 4f": 55, "O 2p": 43, "the rest": 2}, "shares_of_the_lowest_empty_state_percent": {"Eu 4f": 91, "O 2p": 7, "the rest": 1}, "other_spins_edge_below_the_valence_band_top_eV": 0.46, "other_spins_edge_above_the_conduction_band_bottom_eV": 3.87, "top_and_bottom_have_opposite_spins": false}, "structure": {"cell": {"a": 11.755, "c": 5.463}, "sites": [["Na", "2a", 0, 0, 0], ["Na", "8g", 0.0883, 0.3932, 0.4879], ["Eu", "8g", 0.1166, 0.817, 0.4741], ["Si", "8g", 0.1019, 0.2483, 0.9887], ["O", "8g", 0.0325, 0.2083, 0.7458], ["O", "8g", 0.0491, 0.1889, 0.2312], ["O", "8g", 0.1066, 0.3863, 0.0168], ["O", "8g", 0.2045, 0.7677, 0.0659], ["F", "2b", 0, 0, 0.5]], "relaxed_in": "r²SCAN", "starting_structure": "a calculated one from the Materials Project"}, "ground_state": {"method": "r²SCAN", "program": "our DFT code", "energy_above_hull_meV_per_atom": 0, "magnetic_order": "ferromagnetic", "kind_of_order_is_decided_in_this_method": false}, "notes_on_the_results": {"notes": ["The remaining notes are on the crystal's structure and ground state.", "Its Eu has a moment of about 6 μB, which marks it as trivalent, or nearly so. The real trivalent ion has no moment in its ground state, since its orbital moment, which is left out here, cancels its spin. r²SCAN also puts its one empty majority-spin 4f level at or just above the Fermi level, which closes any real gap or makes it far too narrow.", "The magnetic order is undecided, since the lowest states are too close to rank with confidence.", "The gap depends on the order: in r²SCAN and on the same k-points, another state, with opposed spins and no net moment, has a gap that is 0.09 eV wider."]}, "run_times": {"this_property": ["Our DFT code, r²SCAN single point with density of states (30 atoms, 6×6×6 k-mesh, 11×11×11 k-mesh for the density of states, spin-polarised): 8.2 min on 16 vCPUs (AMD EPYC)."]}}